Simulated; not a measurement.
{"formula": "Sc3Pd4In2", "space_group": "P-3m1", "property": "optical response and colour of a metal", "method": {"name": "r²SCAN", "program": "dft", "known_error": "In our tests on 21 metals, its reflectance near 633 nm missed the measured one by 4 percentage points in the median, but by 19 to 28 in copper, TiN and AuAl₂, and in an earlier test by 38 in VN."}, "notes": ["The spectrum is that of independent particles, without local fields or spin–orbit coupling. The free electrons' damping isn't calculated, but taken as 0.1 eV. The transitions between bands are smeared by 0.1 eV, and their lifetimes, which would smooth peaks and dips, are left out.", "A reflectance is a flat surface's at normal incidence, and the colour is that of its mirror reflection in daylight. They and ε are means over polarisations. The film is free-standing and has that mean ε, and the sunlight is AM1.5G. The sphere is far smaller than the wavelength, and a value for a range is a mean over photon energy. The dip is the lowest clear local minimum from 390 to 750 nm, and its place is only rough.", "The lowest plasmon is taken as the first energy at which ε₁ rises through zero with an ε₂ under 2, or under 5 if that zero is sharp. The strongest peak of energy loss can lie far higher. Over 8 eV ε₁ often grazes zero, so the plasmon can be many eV wide, and another zero could have counted. Its energy hasn't been tested against measurement."], "values": {"unscreened_plasma_energy_of_free_electrons_eV": 3.15, "least_unscreened_plasma_energy_over_polarisations_eV": 2.47, "polarisation_of_plasmon_and_onset": "across c", "lowest_plasmon_eV": 11.98, "interband_onset_eV": null, "reflectance_percent": {"450 nm": 37, "550 nm": 38, "633 nm": 50, "650 nm": 51}, "permittivity_at_633_nm": {"ε1": -2.8, "ε2": 11}, "dip_in_reflectance": {"wavelength_nm": 520, "reflectance_percent": 36}, "interband_ε2": {"0.5 eV": 96, "0.75 eV": 64, "1 eV": 36, "1.25 eV": 31, "1.5 eV": 16, "2 eV": 10, "3 eV": 12, "5 eV": 9.1}, "plasmonic_quality_−ε1/ε2_at_633_nm": 0.26, "colour_CIELAB": {"L*": 70, "a*": 8, "b*": 4, "C*": 9}, "sunlight_absorbed_by_an_opaque_piece_percent": 43, "daylight_through_a_10_nm_film_percent": 43, "width_of_hyperbolic_range_eV": 0.0, "absorption_of_a_small_sphere_in_water_um2_per_um3": {"400 to 700 nm": 20, "700 to 1350 nm": 6.4}, "mean_interband_ε2_from_800_to_2500_nm": 45}, "structure": {"cell": {"a": 4.622, "c": 8.762}, "sites": [["Sc", "1a", 0, 0, 0], ["Sc", "2d", "1/3", "2/3", 0.4107], ["Pd", "2c", 0, 0, 0.3384], ["Pd", "2d", "1/3", "2/3", 0.0966], ["In", "2d", "1/3", "2/3", 0.7796]], "relaxed_in": "r²SCAN", "starting_structure": "a calculated one from the Alexandria database"}, "ground_state": {"method": "r²SCAN", "program": "dft", "energy_above_hull_meV_per_atom": 61, "magnetic_order": "none"}, "notes_on_the_results": {"notes": ["The free electrons' plasma energy is 3.15 eV (3.4 across c and 2.5 along c). The plasmon is given for light polarised across c, where the crystal conducts best. That polarisation's ε₁ first rises through zero at 2.16 eV, but with an ε₂ of 9.1 that is too damped to count as a plasmon. The lowest zero that is sharp, or has little loss, is the plasmon at 11.98 eV.", "Up to 8 eV, the mean ε₂ of the transitions between bands has a local peak of 13 at 3.1 eV. For light polarised across c, the ε₂ of the transitions between bands is already over 1 at 0.3 eV, the lowest energy that is looked at, so no onset is given. A clear window, in which it stays under 1 just above the plasmon, is looked for only where the plasmon lies under 5 eV.", "At 633 nm, depending on the polarisation, it reflects 47% across c and 55% along c, a contrast of 8 points.", "Between 0.5 and 5 eV, a small sphere of it in water absorbs with its most prominent peak at 2.16 eV, where its cross-section for each volume is 23 μm² per μm³ and ε is −1.4 + 8.6i for the polarisation that absorbs most. By 5 eV that cross-section has risen further, to 53. The sphere's plasmon needs ε₁ near −3.5 and a small ε₂.", "From 4.56 eV to 4.85 eV, ε₁ is negative for one polarisation and positive for another, and that is the widest of several such stretches. But to count as hyperbolic it has to be larger in size than ε₂ in both, and no such range is 0.05 eV wide. Within that stretch it comes nearest at 4.64 eV, where ε is −0.97 + 8.9i across c and 0.33 + 8.2i along c."]}, "run_times": {"this_property": ["r²SCAN single point with independent-particle optics (9 atoms, 450 k-points, 150 bands, k·p interpolation between the k-points): 47 s on 4 vCPUs (AMD EPYC)."]}}